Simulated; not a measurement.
{"formula": "NaH2AsO4·H2O", "space_group": "P2_1/m", "property": "electronic permittivity and Born charges", "method": {"name": "HSE06 perturbation theory, with the ions held, on the structure from r²SCAN+rVV10", "program": "dft", "known_error": "In our tests of HSE06 on 19 crystals without moments, the electronic permittivity was typically 2% from the measured one, and at worst 35% too low, but no tested crystal was molecular or hydrogen-bonded."}, "notes": ["The indices and the reflectance, at normal incidence, hold well below the gap and above the vibrations, and the polarisability is by Clausius and Mossotti's relation. A single permittivity is a mean over directions, and the single index and the reflectance follow from the mean electronic permittivity. The principal indices are listed lowest first, and the birefringence is their spread.", "Tensors have x along a and y in the plane of a and b, and a Born tensor is that of the atom at its site's listed position, with a row for each direction of the field. An element's sites are numbered in the structure's order.", "The structure's stability wasn't tested in HSE06.", "The remaining notes are on the crystal's structure and ground state.", "The gap in r²SCAN+rVV10 is typically 20 to 30% too narrow, by our tests."], "values": {"electronic_permittivity": 2.34, "refractive_index": 1.53, "principal_refractive_indices": [1.515, 1.527, 1.548], "birefringence": 0.033, "reflectance_below_the_gap": 0.044, "electronic_polarisability_Å3_per_formula_unit": 8.13, "electronic_permittivity_tensor": [[2.3, 0, 0.01], [0, 2.39, 0], [0.01, 0, 2.33]], "born_charges_e": [{"site": "Na", "mean": 1.16, "tensor": [[1.14, -0.05, 0.04], [-0.05, 1.06, -0.05], [-0.04, 0.14, 1.27]]}, {"site": "H1", "mean": 0.58, "tensor": [[0.32, 0, -0.27], [0, 0.33, 0], [-0.13, 0, 1.09]]}, {"site": "H2", "mean": 0.52, "tensor": [[0.54, 0, 0.28], [0, 0.33, 0], [0.41, 0, 0.68]]}, {"site": "H3", "mean": 0.79, "tensor": [[0.56, 0.49, 0.13], [0.51, 1.52, 0.44], [0.05, 0.16, 0.29]]}, {"site": "As", "mean": 3.02, "tensor": [[3.04, 0, -0.1], [0, 3.19, 0], [-0.17, 0, 2.82]]}, {"site": "O1", "mean": -1.05, "tensor": [[-0.88, 0, -0.03], [0, -0.86, 0], [-0.15, 0, -1.41]]}, {"site": "O2", "mean": -1.67, "tensor": [[-1.85, 0, 0.09], [0, -1.91, 0], [0.12, 0, -1.26]]}, {"site": "O3", "mean": -1.37, "tensor": [[-1.31, 0, 0.14], [0, -1.09, 0], [0.09, 0, -1.7]]}, {"site": "O4", "mean": -1.38, "tensor": [[-1.06, 0.02, -0.2], [-0.04, -2.04, -0.18], [-0.12, -0.2, -1.03]]}]}, "measured": ["Measured on NaH2AsO4(H2O) (phase not stated): refractive index 1.5535 (single listed value).", "Measured on NaH2AsO4(H2O)1 (orthorhombic): refractive index 1.5535 (at 589 nm)."], "structure": {"cell": {"a": 5.353, "b": 7.06, "c": 5.844, "beta": 92.54}, "sites": [["Na", "2a", 0, 0, 0], ["H", "2e", 0.3256, 0.25, 0.7946], ["H", "2e", 0.4542, 0.25, 0.0387], ["H", "4f", 0.2526, 0.059, 0.415], ["As", "2e", 0.6882, 0.25, 0.4775], ["O", "2e", 0.2905, 0.25, 0.9581], ["O", "2e", 0.3746, 0.25, 0.5013], ["O", "2e", 0.7728, 0.25, 0.2097], ["O", "4f", 0.1926, 0.5682, 0.3542]], "relaxed_in": "r²SCAN+rVV10", "starting_structure": "a measured one, of the deuterated compound, from the Crystallography Open Database"}, "ground_state": {"method": "r²SCAN+rVV10", "program": "dft", "energy_above_hull_meV_per_atom": 0, "magnetic_order": "none"}, "notes_on_the_results": {"notes": ["Light that passes straight through the layers has indices of 1.525 and 1.548, which differ by 0.022.", "The remaining notes are on the crystal's structure and ground state.", "Its volume ends 6% smaller than in the measured structure from which it began. The calculation leaves out thermal and zero-point expansion."]}, "run_times": {"this_property": ["HSE06 single point (22 atoms, 12 k-points): 8 s on 16 vCPUs (AMD EPYC).", "HSE06 DFPT permittivity and Born charges with their ground state (22 atoms, 12 k-points, further k-points of its own for the field's response): 41 s on 16 vCPUs (AMD EPYC).", "Together these used 13 vCPU-minutes."]}}